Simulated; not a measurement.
{"fragment": "CHCHC", "formula": "C3H2", "face": "Ir(211)", "about": "Part of a network of reactions for the thermal atomic layer deposition of Ir on itself. The slab was cut from the crystal at rev-vdW-DF2's lattice (a = 3.859 Å), and is 8.5 Å thick, with its lowest 50% of atoms held. It has (111) terraces three atoms wide, between (100) steps. In rev-vdW-DF2's tests of this slab with Cl, CO and an adatom, a finer k-mesh than the energies' moved an energy of adsorption by up to 0.008 eV (0.4%), a wider cell (where the site was the same) by 0.009 eV (0.5%), and more held layers by 0.02 eV (1.2%), where the percentages are of those energies' mean size.", "method": "Plane-wave PAW DFT. rev-vdW-DF2 made the structures and vibrations, from starts that learned potentials proposed, and r²SCAN+rVV10, optB88-vdW and RPBE are single points on those structures. optB88-vdW is close kin to rev-vdW-DF2, so their agreement shows little, and RPBE has no dispersion, so it binds large fragments too weakly. A star marks what is adsorbed. Each fragment is alone in its cell on a clean face, where a film that grows is crowded and rough. Energies are electronic, with no zero-point energy unless they say so. The slab is Ir72, with its lowest 36 atoms held, in a cell of 1.09 nm² by 25 Å, with a dipole correction. Its k-mesh is 2×2 shifted for structures and 3×3 shifted for energies, which are extrapolated from a Gaussian smearing of 0.2 eV. Each energy had a search for lower electronic states. rev-vdW-DF2's also tested for a magnet, and the other methods have spin only where it found one. Free molecules and solids were relaxed in rev-vdW-DF2 too, in cells and meshes of their own, and each method has one cutoff for them and the slab. Atoms count as bonded within 1.22 times the sum of their covalent radii plus 0.1 Å, and hollows of different stacking aren't told apart. Wavenumbers are with the slab held still, so by the reduced mass the stretch of a bond to one of its atoms is too low, by up to about half where that atom is much the lighter.", "search": "The learned potential PET-MAD relaxed 112 starts, which were made by docking it at random sites. It then tried 64 changes to the lowest. Another learned potential relaxed 144 more starts. DFT relaxed 3 of the proposed structures.", "known_errors": ["Against 9 binding energies of H, O and small molecules on Ru, Rh and Ir, derived from measurements, the mean absolute error was 0.33 eV (29% of the mean size) in rev-vdW-DF2, 0.49 (43%) in r²SCAN+rVV10, 0.33 (29%) in optB88-vdW and 0.29 (25%) in RPBE. In rev-vdW-DF2, all of them were too strong. RPBE's error is mostly that of NH₃ and two alkanes, which it binds too weakly or not at all. In rev-vdW-DF2, 7 differences between them of over 0.2 eV (0.61 on average) were 25% off, and 100% had the right sign. So rev-vdW-DF2 missed our pass mark (0.2 eV and 25%, with differences under 50% off and 85% right in sign). Trends between faces are barely tested. No measured case had a halogen, a precursor or a large ligand, or was on Mo or a compound.", "A random 75 early fragments were searched again, about three times as hard and from another seed. In rev-vdW-DF2 that found a state over 0.1 eV lower (3% of a mean formation energy) in 6 of them, by at most 0.8 eV. The larger ones among them had had about 50 to 65 starts on PET-MAD, where later ones have 112."], "first_starts_that_became_something_else_on_PET-MAD": {"cyclo[CCHCH]*": 2, "CHCC* + H*": 1, "C2H2* + C*": 1}, "formation_energy_eV": {"reaction": "3 CH4(g) → CHCHC* + 5 H2(g)", "rev-vdW-DF2": 2.1, "r²SCAN+rVV10": 2.26, "optB88-vdW": 2.25, "RPBE": 3.21, "range": "1.11 eV, 45% of their mean size (0.16 eV without RPBE)", "signs": "agree"}, "in_rev-vdW-DF2": {"bonded": "C to 3 Ir; C to 1 Ir; C to 2 Ir", "bonds_to_the_slab_Å": {"C1–Ir(s)": [2.0, 2.04, 2.06], "C2–Ir(s)": [2.38], "C4–Ir(s)": [2.01, 2.19]}, "own_bonds_Å": {"C1–C2": 1.45, "C2–H3": 1.1, "C2–C4": 1.43, "C4–H5": 1.1}, "bader_charge_e": -0.5, "bader_charges_e": {"C1": -0.36, "C2": -0.04, "H3": 0.08, "C4": -0.25, "H5": 0.07}, "work_function_eV": {"clean": 5.53, "with_it": 5.15}, "d_band_centre_of_the_bonded_atoms_when_clean_eV": -2.1, "largest_move_of_a_slab_atom_Å": 0.13, "wavenumbers_cm-1": "254 296 331 408 491 536 680 761 851 1012 1140 1192 1317 3012 3033", "poses_and_their_eV_above_it_on_the_structures_mesh": [["C to 3 Ir; C to 1 Ir; C to 2 Ir", 0.0], ["C to 3 Ir; C to 1 Ir", 0.59], ["C to 3 Ir; C to 1 Ir; C to 2 Ir", 0.6]], "structure_Å": "C1 0.00 0.00 0.14; C2 -0.82 -0.38 1.28; H3 -1.06 0.39 2.02; C4 -1.10 -1.76 1.51; H5 -1.42 -2.09 2.50; Ir(s) -1.27 0.55 -1.38; Ir(s) 0.88 -1.23 -1.23; Ir(s) 1.22 1.40 -0.59; Ir(s) -2.70 -1.24 0.10; Ir(s) -0.62 -3.07 0.06"}, "run_times": ["a search for a fragment's poses with the learned potential PET-MAD (77 atoms): 539 s on 16 vCPUs (Intel Xeon).", "relaxations with a learned potential, and not DFT (77 atoms): 17 s on one shared H100.", "rev-vdW-DF2 relaxation of a slab, 4 runs (72 to 77 atoms): 37 to 371 s each on 16 vCPUs (AMD EPYC, Intel Xeon).", "rev-vdW-DF2 single point on a slab, with a search for lower electronic states, 3 runs (72 to 77 atoms): 23 to 678 s each on 16 vCPUs (AMD EPYC, Intel Xeon).", "r²SCAN+rVV10 single point on a slab, with a search for lower electronic states, 2 runs (72 to 77 atoms): 120 to 625 s each on 16 vCPUs (AMD EPYC, Intel Xeon).", "optB88-vdW single point on a slab, with a search for lower electronic states, 2 runs (72 to 77 atoms): 48 to 149 s each on 16 vCPUs (AMD EPYC, Intel Xeon).", "RPBE single point on a slab, with a search for lower electronic states, 2 runs (72 to 77 atoms): 37 to 86 s each on 16 vCPUs (AMD EPYC, Intel Xeon).", "rev-vdW-DF2 force constants of an adsorbate by finite differences in the DFT code (77 atoms): 1,587 s on 16 vCPUs (Intel Xeon)."]}